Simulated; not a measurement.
{"formula": "Nb3GaSi", "space_group": "Cmmm", "property": "relaxed structure and formation energy", "method": {"name": "r²SCAN", "program": "dft", "known_error": "On alloys and other crystals with few anions or none in our tests, it missed measured formation enthalpies by 0.05 eV per atom and volumes by 1.5% on average. Its competing phases and elements may have used any of our builds. Put on one zero, their energies agreed within 0.13 meV per atom in nine of ten, but about one magnetic run in fifty ended in another state."}, "notes": ["A learned potential took the relaxation's first steps, and DFT finished it. No distortion of lower symmetry was looked for, except any that an order of spins or orbitals brings, so the crystal may be unstable against one.", "The hull is built from a list of measured and predicted phases of these elements, in the same method. Most of those were relaxed by a learned potential and then loosely by DFT, which in a few left the potential's cell as it was.", "In our tests the cohesive energies of 22 transition metals missed by 0.4 eV per atom on average, and a compound carries its elements' errors in proportion.", "The states at the Fermi level are averaged over about 0.1 eV.", "A label such as Nb1 counts that element's sites, in the structure's order.", "The formation energy is relative to bcc Nb, α-Ga and diamond Si.", "Our list of phases has no other structure of this formula, so none was compared."], "values": {"formation_energy_eV_per_atom": -0.61, "energy_above_hull_meV_per_atom": 2, "cohesive_energy_eV_per_atom": 5.97, "band_gap_eV": 0.0, "states_at_fermi_level_per_eV_per_atom": 0.35, "unenhanced_sommerfeld_coefficient_mJ_per_K2_per_mol_of_atoms": 0.83, "density_g_per_cm3": 7.67, "volume_Å3_per_atom": 16.3, "magnetic_order": "none", "dimensions_of_bonding": 3, "is_polar": false, "nearest_neighbours_Å": {"Ga–Ga": 2.43, "Si–Si": 2.43, "Nb–Si": 2.56, "Nb–Ga": 2.64}, "neighbours": {"Nb1": "2 Si at 2.69 Å, 2 Ga at 2.70 Å and 10 Nb (4 at 3.04, 4 at 3.10 and 2 at 3.50 Å)", "Nb2": "2 Ga at 2.64 Å, 4 Si at 2.66 Å and 9 Nb at 3.10 to 3.50 Å", "Nb3": "2 Si at 2.56 Å, 4 Ga at 2.77 Å and 9 Nb (4 at 3.04 and 5 at 3.48 to 3.54 Å)", "Ga": "1 Ga at 2.43 Å and 8 Nb (2 at 2.64, 2 at 2.70 and 4 at 2.77 Å)", "Si": "1 Si at 2.43 Å and 8 Nb (2 at 2.56, 4 at 2.66 and 2 at 2.69 Å)"}, "shortest_distances_of_other_pairs_Å": {"Ga–Si": 3.78}, "lowest_mixture_of_other_formulas": [{"formula": "Nb5GaSi2", "space_group": "I4/mcm", "share_of_atoms": 0.8, "formation_energy_eV_per_atom": -0.658, "structure_is_from": "Alexandria"}, {"formula": "Nb3Ga2", "space_group": "P4/mbm", "share_of_atoms": 0.125, "formation_energy_eV_per_atom": -0.449, "structure_is_from": "the Materials Project"}, {"formula": "NbGa2", "space_group": "Pnma", "share_of_atoms": 0.075, "formation_energy_eV_per_atom": -0.378, "structure_is_by_analogy": true}], "energy_above_that_mixture_meV_per_atom": 2}, "structure": {"cell": {"a": 9.596, "b": 9.717, "c": 3.495}, "sites": [["Nb", "4e", 0.25, 0.25, 0], ["Nb", "4h", 0.1668, 0, 0.5], ["Nb", "4j", 0, 0.3179, 0.5], ["Ga", "4g", 0.3731, 0, 0], ["Si", "4i", 0, 0.1248, 0]], "relaxed_in": "r²SCAN", "before_relaxation": {"source": "a calculated one, made by putting other elements into a structure from the Materials Project or the Crystallography Open Database and relaxing it with the learned potential PET-OMat", "space_group": "Cmmm", "cell": {"a": 9.609, "b": 9.769, "c": 3.526}, "sites": [["Nb", "4e", 0.25, 0.25, 0], ["Nb", "4h", 0.1655, 0, 0.5], ["Nb", "4j", 0, 0.3193, 0.5], ["Ga", "4g", 0.372, 0, 0], ["Si", "4i", 0, 0.1257, 0]]}}, "notes_on_the_results": {"notes": ["No lower state came from starting with parallel spins."]}, "run_times": {"relaxation_and_ground_state": ["The learned potential PET-MAD, first guess at the structure, which DFT may not use (10 atoms): 14 s on 4 vCPUs (Intel Xeon).", "r²SCAN single point, 5 runs (10 atoms): from 7 s (192 k-points, light settings) to 34 s (192 k-points, spin-polarised, light settings) on 4 vCPUs, summing to 82 s.", "r²SCAN relaxation (10 atoms, 224 k-points, 5 steps): 18 s on 4 vCPUs (Intel Xeon Platinum 8488C).", "r²SCAN single point with band energies (10 atoms, 256 k-points, bands at 233 k-points): 29 s on 4 vCPUs (AMD EPYC 9R45).", "Together these used 9.5 vCPU-minutes."]}}